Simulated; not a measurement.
{"formula": "RbDy(SO4)2", "space_group": "Pnna", "property": "Bader charges", "method": {"name": "r²SCAN, with Bader's analysis of the density", "program": "our DFT code", "known_error": "In our tests on ten compounds of lanthanides with 4f in the core, our DFT code's charge on the lanthanide was 0.03 to 0.08 e higher than VASP's, and no other element's differed by more."}, "notes": ["A Bader charge is not an oxidation state: in a salt it's usually smaller, and in an alloy it also counts how the atoms share the space.", "Our own script averages the atoms' charges, and gives any maximum of the density on a bond between two like atoms of a non-metal or metalloid to those atoms.", "The remaining notes are on the crystal's structure and ground state.", "Dy is calculated as trivalent, with its 4f electrons held in the core, so their moment and levels are left out. Its PAW file is pslibrary's, regenerated with an added f projector that was set by agreement with VASP.", "The gap in r²SCAN is usually too narrow, but the 4f levels that are left out, above all Pr's and Tb's, can really lie inside a wide gap, and make the real one narrower still."], "caution": "The crystal's structure or ground state is in some doubt; see the notes after the results.", "values": {"mean_charges_e": {"Rb": 0.92, "Dy": 2.34, "S": 4.08, "O": -1.43}, "mean_basin_volumes_Å3": {"Rb": 25.1, "Dy": 13.1, "S": 3.3, "O": 14.7}}, "structure": {"cell": {"a": 9.452, "b": 13.152, "c": 5.303}, "sites": [["Rb", "4d", 0.0778, 0.25, 0.25], ["Dy", "4c", 0.25, 0, 0.6722], ["S", "8e", 0.086, 0.5845, 0.2645], ["O", "8e", 0.0655, 0.1124, 0.7819], ["O", "8e", 0.1011, 0.0234, 0.3125], ["O", "8e", 0.153, 0.6017, 0.5126], ["O", "8e", 0.1572, 0.6446, 0.0641]], "relaxed_in": "r²SCAN", "starting_structure": "a calculated one from the Materials Project"}, "ground_state": {"method": "r²SCAN", "program": "our DFT code", "energy_above_hull_meV_per_atom": 0, "magnetic_order_without_4f_moments": "none"}, "notes_on_the_results": {"notes": ["The remaining notes are on the crystal's structure and ground state.", "Learned potentials relaxed some other structures of this formula and put them higher, and DFT didn't calculate them, so one may still be lower."]}, "run_times": {"this_property": ["Our DFT code, r²SCAN single point with Bader charges (48 atoms, 60 k-points): 59 s on 16 vCPUs (AMD EPYC)."]}}